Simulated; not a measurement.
{"formula": "Mg3Bi2", "space_group": "P-3m1", "property": "point defect", "of": {"defect": "interstitial H"}, "method": {"name": "HSE06 supercell at one k-point, with the atoms held where r²SCAN+rVV10 left them after a search in PBEsol, and corrected for its size", "program": "VASP 6.6.1, with our DFT code for the band gap and the permittivities, and pydefect 0.10.1 for the correction", "known_error": "Hydrogen's levels were 0.09 eV from measured ones on average in eight semiconductors."}, "notes": ["Charges from +1 to −1 were calculated, in a supercell of 50 atoms whose images lie 10.9 Å apart. There, at one mean-value k-point, away from Γ, VASP relaxed eleven defect structures with PBEsol, and then, with r²SCAN+rVV10, the best at each charge that the defect held. A relaxation stops, often at its first step in the second functional, once it is predicted to gain under 4 meV more in the first or 8 meV in the second, and that gain is counted. One that runs out of steps may have up to 50 meV left. The size correction (after Kumagai and Oba) uses a static permittivity of 27 to 31 by axis, from our DFT code's perturbation theory with r²SCAN. That functional gives this crystal a direct gap of only 0.47 eV, so the permittivity is a rough one, from a coarse k-mesh that avoids the points of high symmetry.", "Only its likeliest places were calculated, so a lower one may have been missed. Only the nearest neighbours are listed, so longer bonds may be left out.", "The remaining notes are on the crystal's structure and ground state.", "Without spin–orbit coupling, the gap in r²SCAN+rVV10 of a compound of Pb, Bi or Po can be far wider than the real one, as it is in PbTe and Bi₂Te₃.", "With spin–orbit coupling a gap in r²SCAN+rVV10 is usually too narrow, so it needn't be nearer the real one than the gap without."], "caution": "Some of these results are doubtful; see the notes after them.", "structure": {"cell": {"a": 4.647, "c": 7.373}, "sites": [["Mg", "1a", 0, 0, 0], ["Mg", "2d", "1/3", "2/3", 0.3711], ["Bi", "2d", "1/3", "2/3", 0.7773]], "relaxed_in": "r²SCAN+rVV10", "starting_structure": "a calculated one from the Materials Project"}, "values": {"host_band_gap_eV": 0.24, "stable_charges": [1, -1], "further_charges_may_be_stable": true, "transition_levels": [{"charges": "+1/-1", "above_valence_band_eV": 0.0, "below_conduction_band_eV": 0.24}]}, "ground_state": {"method": "r²SCAN+rVV10", "program": "our DFT code", "energy_above_hull_meV_per_atom": 0, "magnetic_order": "none"}, "notes_on_the_results": {"notes": ["VASP then ran HSE06 on three of the defect's structures and on the perfect cell, with the atoms held. Those are the states that were stable in r²SCAN or might become so, and the hybrid hasn't tested any other charge. The valence-band top is the perfect cell's highest level, moved by r²SCAN's step from its k-point to the true top, and the gap of 0.2 eV is HSE06's by our DFT code. Spin–orbit coupling is left out, and may narrow that gap by up to about 1 eV.", "As the Fermi level rises through the gap, the defect's charge goes from +1 to −1. (+1/−1) lies 0.00 eV above the valence-band top and 0.24 eV below the conduction-band bottom. It takes more than one electron at once, but there the charge 0 lies 0.00 eV higher by a hydrogen-like estimate, so near that a negative U isn't shown.", "Counting from the valence-band top, the study from r²SCAN+rVV10's energies, in the same gap, has (0/−1) shallow, under 0.01 eV from the valence-band top by a hydrogen-like model.", "At a charge of +1, it has 1 Bi at 1.97 Å and 2 Mg at 2.00 Å. At a charge of −1, it has 3 Mg at 2.04 to 2.08 Å.", "In HSE06 some of the charge is in a band at a charge of 0, so that state is left out.", "At a charge of −1 at least one starting structure didn't settle, or rearranged the whole cell, and is left out.", "A charge of 0 came out stable in r²SCAN, and here its energy is only an estimate, so the level that skips it may be false.", "The level (+1/−1) lies so near the valence-band top that the charge +1 may not be stable.", "The remaining notes are on the crystal's structure and ground state.", "Spin–orbit coupling takes the ground state's density of states at the Fermi level from 0.00 to 0.03 per eV per atom."]}, "run_times": {"this_property": ["Our DFT code, r²SCAN single point, 2 runs (5 atoms): 4 s (75 k-points) and 11 s (320 k-points) on 4 vCPUs (Intel Xeon).", "Our DFT code, r²SCAN single point with band energies, 4 runs (5 atoms, 240 k-points): from 4 s (bands at 4 k-points) to 10 s (bands at 118 k-points) on 4 vCPUs, summing to 24 s.", "Our DFT code, HSE06 single point with band energies, 4 runs (5 atoms, 144 k-points): from 16 s (bands at 2 k-points) to 49 s (bands at 4 k-points) on 16 vCPUs, summing to 2.3 min.", "Our DFT code, r²SCAN single point with band energies (5 atoms, 196 k-points, bands at 4 k-points): 6 s on 4 vCPUs (Intel Xeon).", "Our DFT code, r²SCAN DFPT permittivity and Born charges with their ground state (5 atoms, 75 k-points): 2.3 min on 4 vCPUs (Intel Xeon).", "Our DFT code, r²SCAN DFPT Γ-point phonons with their ground state (5 atoms, 75 k-points): 4.1 min on 4 vCPUs (Intel Xeon).", "pydefect, finite-size charge corrections, 13 runs: 2 to 3 s each on 4 vCPUs (AMD EPYC), summing to 29 s.", "Its runs, timed or not, include those on the perfect crystal, and the semilocal search for the defect's structures."]}}